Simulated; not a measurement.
{"material": "amorphous In₀.₇Sc₀.₃O₁.₂₉N₀.₁₄ on Si", "family": "amorphous insulators on silicon, germanium and other cubic channels", "design": {"channel": "Si", "host": "In", "guest": "Sc", "share": 0.3, "nitrogen": 0.1}, "what": "one periodic stack of amorphous In₀.₇Sc₀.₃O₁.₂₉N₀.₁₄ and Si(001), with two interfaces", "formula": "In37Sc16N9O82Si88", "method": "A stack is periodic, with two abrupt interfaces on Si(001), and has no native oxide, interlayer, hydrogen or fixed charge. The insulator has just enough extra anions to take the electrons of the faces' cut bonds. The insulator was melted and quenched between the faces by the learned potential PET-MAD, with every mass set to 25 u, under restraints that keep the channel whole, its back bonds free of anions, the anions apart and the film unpolarised. Then r²SCAN relaxed it for up to about eight steps at one k-point, with the channel's inner planes held, and lined up the two sides by the potentials at their atoms. The insulator's edges are medians over 6 cells of the glass alone, which PET-MAD quenched and r²SCAN relaxed. They are from PBE0 with 1/ε∞ of exact exchange, in one snapshot of PET-MAD's zero-point and 300 K vibrations. The channel's edges are HSE06's at r²SCAN's lattice, with the valence edge raised as spin–orbit coupling raises r²SCAN's. The code is our DFT code, but for the channel's lattice and spin–orbit shift and the glass's ε∞, which are VASP's.", "check_against_measurements": {"summary": "This method failed its check, against internal photoemission from one group on 12 channels and photoemission from seven groups on silicon. Between channels, a change in the insulator's conduction edge over the channel's valence edge was 0.68 eV off (root mean square), where 0.5 was allowed and predicting no change gives 0.70. A change of insulator was 0.69 eV off for electrons, against 0.64, and 0.87 for holes, against 0.92. Without silica, both were about twice as far off as predicting no change. Against internal photoemission, the conduction edges of insulators other than silica lay 0.5 eV too low on silicon, on average, and 0.5 eV too high on germanium. Barriers for holes were 0.7 eV too high on average, and Al₂O₃'s and HfO₂'s on silicon 0.9 to 2.3 eV too high. Nine of the alloy channels weren't compared, SiGe among them. The channel's gap, which the barrier for electrons subtracts, is unchecked, as are the density, the permittivity and the bonds.", "properties": {}}, "caveats": ["The potential feels no long-range field, and it sets where the ions near the interface end up, and so the interface's dipole. Melting eight pairs again in r²SCAN moved their mean barriers by up to 0.7 eV, and the standard errors leave that out.", "A stack has a gap if r²SCAN gives it over 0.3 eV at its one k-point. The others are averaged in, and the mean is unsound if they are the majority.", "By our own rule, a cell is partly crystallised if its cations' strongest Bragg peak is over half a perfect crystal's. Glassy ones have 0.15 to 0.4 of it, and some lie between.", "The hybrid's gaps of these glasses can miss those of real films by about 2 eV either way. Silica's is 9.9 eV against a measured 8.9 (Afanas'ev and Stesmans, 2000)."], "this_stack": {"electron_barrier_ev": null, "hole_barrier_ev": null, "r2scan_gap_at_one_k_point_ev": 0.042}, "mean_of_all_stacks": {"electron_barrier_ev": null, "hole_barrier_ev": null, "percent_with_a_gap": 20.0}, "partly_crystallised": false, "strongest_bragg_peak_of_the_cations": 0.233, "mean_atom_of_the_channel_faces": {"bonds_to_insulator_anions": 2.062, "bonds_to_insulator_cations": 0.062, "bonds_along_the_face": 0.0, "share_with_under_four_bonds": 0.0}, "largest_force_left_ev_angstrom": 0.267, "quench_ps": 13.8, "structure_from_learned_potential": {"lattice_angstrom": [[10.88, 0.0, 0.0], [0.0, 10.88, 0.0], [0.0, 0.0, 32.482]], "sites_fractional": [["Si", 0.0268, 0.0101, 0.4248], ["Si", 0.2193, 0.2297, 0.4154], ["Si", 0.9853, 0.4809, 0.4214], ["Si", 0.2832, 0.7737, 0.4196], ["Si", 0.4775, 0.9939, 0.4164], ["Si", 0.7808, 0.272, 0.4274], ["Si", 0.5324, 0.5081, 0.4263], ["Si", 0.7328, 0.7275, 0.4244], ["Si", 0.1149, 0.3725, 0.3753], ["Si", 0.3647, 0.1241, 0.374], ["Si", 0.1295, 0.8727, 0.3792], ["Si", 0.3856, 0.6184, 0.3812], ["Si", 0.6339, 0.371, 0.3809], ["Si", 0.878, 0.1211, 0.3834], ["Si", 0.6263, 0.8733, 0.3806], ["Si", 0.8722, 0.6219, 0.3797], ["Si", 0.9934, 0.2443, 0.3353], ["Si", 0.2452, 0.9961, 0.3335], ["Si", 0.9991, 0.748, 0.3375], ["Si", 0.2511, 0.5006, 0.3373], ["Si", 0.502, 0.2515, 0.3368], ["Si", 0.751, 0.0004, 0.3383], ["Si", 0.5011, 0.7491, 0.3367], ["Si", 0.7503, 0.4982, 0.336], ["Si", 0.125, 0.125, 0.2931], ["Si", 0.375, 0.375, 0.2931], ["Si", 0.125, 0.625, 0.2931], ["Si", 0.375, 0.875, 0.2931], ["Si", 0.625, 0.125, 0.2931], ["Si", 0.875, 0.375, 0.2931], ["Si", 0.625, 0.625, 0.2931], ["Si", 0.875, 0.875, 0.2931], ["Si", 0.0, 0.0, 0.2512], ["Si", 0.25, 0.25, 0.2512], ["Si", 0.0, 0.5, 0.2512], ["Si", 0.25, 0.75, 0.2512], ["Si", 0.5, 0.0, 0.2512], ["Si", 0.75, 0.25, 0.2512], ["Si", 0.5, 0.5, 0.2512], ["Si", 0.75, 0.75, 0.2512], ["Si", 0.125, 0.375, 0.2093], ["Si", 0.375, 0.125, 0.2093], ["Si", 0.125, 0.875, 0.2093], ["Si", 0.375, 0.625, 0.2093], ["Si", 0.625, 0.375, 0.2093], ["Si", 0.875, 0.125, 0.2093], ["Si", 0.625, 0.875, 0.2093], ["Si", 0.875, 0.625, 0.2093], ["Si", 0.0, 0.25, 0.1675], ["Si", 0.25, 0.0, 0.1675], ["Si", 0.0, 0.75, 0.1675], ["Si", 0.25, 0.5, 0.1675], ["Si", 0.5, 0.25, 0.1675], ["Si", 0.75, 0.0, 0.1675], ["Si", 0.5, 0.75, 0.1675], ["Si", 0.75, 0.5, 0.1675], ["Si", 0.125, 0.125, 0.1256], ["Si", 0.375, 0.375, 0.1256], ["Si", 0.125, 0.625, 0.1256], ["Si", 0.375, 0.875, 0.1256], ["Si", 0.625, 0.125, 0.1256], ["Si", 0.875, 0.375, 0.1256], ["Si", 0.625, 0.625, 0.1256], ["Si", 0.875, 0.875, 0.1256], ["Si", 0.0024, 0.9955, 0.0829], ["Si", 0.2537, 0.247, 0.0829], ["Si", 0.0028, 0.4973, 0.0815], ["Si", 0.2471, 0.7513, 0.0825], ["Si", 0.4991, 0.0012, 0.0831], ["Si", 0.7528, 0.2484, 0.0822], ["Si", 0.5042, 0.4987, 0.0841], ["Si", 0.7513, 0.7492, 0.0842], ["Si", 0.1304, 0.3704, 0.0392], ["Si", 0.3767, 0.1215, 0.0393], ["Si", 0.1356, 0.885, 0.0385], ["Si", 0.3711, 0.6164, 0.0434], ["Si", 0.6412, 0.3886, 0.0407], ["Si", 0.8694, 0.1113, 0.04], ["Si", 0.6229, 0.8718, 0.043], ["Si", 0.8823, 0.6326, 0.0412], ["Si", 0.0159, 0.2216, 0.003], ["Si", 0.2375, 0.0347, 0.9829], ["Si", 0.9926, 0.7696, 0.9988], ["Si", 0.2847, 0.469, 0.9972], ["Si", 0.506, 0.2669, 0.0033], ["Si", 0.7652, 0.958, 0.9963], ["Si", 0.5029, 0.7356, 0.0041], ["Si", 0.7377, 0.557, 0.9933], ["O", 0.3143, 0.1531, 0.615], ["O", 0.8675, 0.9545, 0.8078], ["N", 0.3765, 0.6523, 0.5379], ["O", 0.6155, 0.6408, 0.9911], ["O", 0.1289, 0.1209, 0.4367], ["Sc", 0.9088, 0.2682, 0.7349], ["O", 0.8143, 0.5368, 0.8483], ["O", 0.9396, 0.2812, 0.9635], ["O", 0.3943, 0.4678, 0.7612], ["O", 0.0301, 0.4491, 0.8924], ["O", 0.7523, 0.7313, 0.7856], ["In", 0.7718, 0.5838, 0.5877], ["In", 0.4209, 0.2597, 0.4883], ["O", 0.1243, 0.3946, 0.6243], ["O", 0.0559, 0.8982, 0.6416], ["In", 0.1061, 0.0764, 0.5144], ["O", 0.6543, 0.4678, 0.7325], ["In", 0.5633, 0.8579, 0.9163], ["O", 0.2196, 0.2839, 0.9028], ["Sc", 0.1688, 0.5955, 0.5035], ["N", 0.5843, 0.2345, 0.9579], ["O", 0.4068, 0.1449, 0.8675], ["O", 0.9323, 0.0728, 0.8939], ["O", 0.6426, 0.9821, 0.8659], ["O", 0.9704, 0.1972, 0.5361], ["In", 0.4246, 0.2652, 0.9196], ["Sc", 0.2349, 0.2047, 0.8403], ["In", 0.6461, 0.8785, 0.5783], ["Sc", 0.0606, 0.5581, 0.5886], ["Sc", 0.0021, 0.0451, 0.8383], ["O", 0.2536, 0.932, 0.5405], ["O", 0.6848, 0.4591, 0.5439], ["In", 0.1237, 0.7299, 0.8279], ["In", 0.2079, 0.4881, 0.7759], ["O", 0.3997, 0.8411, 0.8772], ["O", 0.3859, 0.8831, 0.4371], ["O", 0.856, 0.3897, 0.7797], ["O", 0.2528, 0.0535, 0.6958], ["O", 0.2541, 0.5282, 0.9518], ["O", 0.6799, 0.7262, 0.6452], ["Sc", 0.7138, 0.0638, 0.6719], ["In", 0.1536, 0.7511, 0.6781], ["O", 0.4841, 0.4254, 0.8841], ["O", 0.9132, 0.4481, 0.5748], ["O", 0.0481, 0.6958, 0.5385], ["O", 0.7914, 0.9174, 0.71], ["O", 0.3082, 0.7023, 0.7938], ["O", 0.2415, 0.7324, 0.4655], ["Sc", 0.7335, 0.5455, 0.7846], ["O", 0.6263, 0.6258, 0.4378], ["In", 0.5063, 0.5144, 0.5259], ["O", 0.1991, 0.5796, 0.7153], ["In", 0.6419, 0.8652, 0.7461], ["In", 0.8319, 0.3308, 0.5277], ["Sc", 0.3882, 0.6277, 0.7267], ["N", 0.5228, 0.1903, 0.5396], ["N", 0.4963, 0.9051, 0.7887], ["In", 0.2585, 0.7307, 0.9401], ["O", 0.5227, 0.927, 0.5287], ["O", 0.9867, 0.7725, 0.7084], ["In", 0.3806, 0.8163, 0.5072], ["O", 0.5906, 0.1745, 0.6433], ["Sc", 0.4301, 0.0993, 0.6601], ["In", 0.0205, 0.2453, 0.9055], ["In", 0.0798, 0.0678, 0.6693], ["O", 0.0567, 0.5359, 0.46], ["O", 0.1351, 0.3355, 0.7406], ["Sc", 0.4622, 0.4082, 0.8174], ["In", 0.6526, 0.5315, 0.8849], ["In", 0.1348, 0.8308, 0.5814], ["N", 0.7798, 0.5322, 0.9419], ["O", 0.879, 0.8631, 0.9863], ["O", 0.9246, 0.653, 0.6255], ["O", 0.2748, 0.3044, 0.4528], ["O", 0.6995, 0.9776, 0.9507], ["In", 0.7497, 0.3371, 0.9505], ["In", 0.9516, 0.9167, 0.7491], ["Sc", 0.2168, 0.4696, 0.8892], ["In", 0.5861, 0.3048, 0.5923], ["O", 0.7468, 0.2276, 0.4748], ["O", 0.2771, 0.3928, 0.8318], ["In", 0.3914, 0.0573, 0.5632], ["O", 0.9327, 0.3838, 0.6883], ["O", 0.1172, 0.1298, 0.9807], ["In", 0.4979, 0.8082, 0.665], ["In", 0.8781, 0.338, 0.6281], ["O", 0.7876, 0.2841, 0.89], ["In", 0.5895, 0.288, 0.7333], ["O", 0.7473, 0.1921, 0.7186], ["O", 0.1745, 0.4724, 0.5478], ["O", 0.2029, 0.9193, 0.9496], ["O", 0.3201, 0.805, 0.7089], ["In", 0.6332, 0.563, 0.6772], ["Sc", 0.9473, 0.4159, 0.8313], ["In", 0.2675, 0.2005, 0.7359], ["Sc", 0.8897, 0.8306, 0.5152], ["O", 0.7713, 0.9799, 0.5344], ["In", 0.3011, 0.9072, 0.7651], ["O", 0.5174, 0.087, 0.4535], ["O", 0.8019, 0.784, 0.4635], ["O", 0.5709, 0.5589, 0.8187], ["O", 0.1902, 0.6578, 0.8844], ["In", 0.3572, 0.5933, 0.6011], ["O", 0.7617, 0.7436, 0.5543], ["O", 0.0656, 0.5508, 0.811], ["O", 0.3428, 0.0978, 0.9509], ["O", 0.4425, 0.6117, 0.6633], ["N", 0.4967, 0.4312, 0.4689], ["O", 0.1144, 0.8875, 0.79], ["O", 0.3012, 0.1045, 0.7893], ["O", 0.0007, 0.9608, 0.4716], ["In", 0.3066, 0.9918, 0.8981], ["In", 0.4791, 0.7411, 0.8269], ["Sc", 0.951, 0.6145, 0.907], ["O", 0.7689, 0.2378, 0.5832], ["O", 0.0059, 0.0993, 0.731], ["O", 0.5539, 0.9759, 0.6947], ["O", 0.5478, 0.2529, 0.7969], ["N", 0.4296, 0.42, 0.5837], ["O", 0.7065, 0.4475, 0.6327], ["O", 0.9341, 0.153, 0.6404], ["In", 0.7435, 0.1019, 0.9011], ["O", 0.2591, 0.185, 0.5303], ["In", 0.8808, 0.0754, 0.5805], ["O", 0.4295, 0.2358, 0.7057], ["Sc", 0.7915, 0.8097, 0.8387], ["O", 0.5583, 0.7068, 0.7238], ["Sc", 0.8684, 0.8032, 0.6558], ["In", 0.1144, 0.4396, 0.6839], ["O", 0.1676, 0.0407, 0.8609], ["O", 0.0055, 0.947, 0.5549], ["In", 0.2586, 0.319, 0.5793], ["O", 0.3894, 0.3613, 0.9858], ["O", 0.6399, 0.7292, 0.8749], ["O", 0.7776, 0.9529, 0.6233], ["O", 0.9496, 0.7539, 0.8648], ["In", 0.5171, 0.0727, 0.82], ["O", 0.8824, 0.3803, 0.4394], ["N", 0.4373, 0.79, 0.961], ["O", 0.0412, 0.6973, 0.9574], ["N", 0.1941, 0.6808, 0.6195], ["O", 0.0397, 0.2375, 0.8356], ["In", 0.6401, 0.0787, 0.5035], ["O", 0.4796, 0.927, 0.6142]]}, "structure_after_r2scan": {"lattice_angstrom": [[10.88, 0.0, 0.0], [0.0, 10.88, 0.0], [0.0, 0.0, 32.482]], "sites_fractional": [["Si", 0.0238, 0.0133, 0.4235], ["Si", 0.218, 0.2304, 0.4139], ["Si", 0.9834, 0.4831, 0.4202], ["Si", 0.2808, 0.7774, 0.4188], ["Si", 0.4758, 0.9965, 0.4153], ["Si", 0.7776, 0.2753, 0.4264], ["Si", 0.5289, 0.5129, 0.4251], ["Si", 0.7306, 0.7306, 0.4232], ["Si", 0.1142, 0.375, 0.3747], ["Si", 0.3641, 0.126, 0.3729], ["Si", 0.1264, 0.8742, 0.3788], ["Si", 0.3827, 0.6216, 0.3808], ["Si", 0.6309, 0.3734, 0.3807], ["Si", 0.8752, 0.1233, 0.3828], ["Si", 0.625, 0.876, 0.38], ["Si", 0.8709, 0.6246, 0.3792], ["Si", 0.9934, 0.2451, 0.3351], ["Si", 0.2447, 0.996, 0.3334], ["Si", 0.9986, 0.7481, 0.3369], ["Si", 0.2511, 0.5015, 0.3368], ["Si", 0.5023, 0.2523, 0.3363], ["Si", 0.7505, 0.0009, 0.3376], ["Si", 0.5007, 0.7497, 0.3365], ["Si", 0.7501, 0.4985, 0.3359], ["Si", 0.125, 0.125, 0.2931], ["Si", 0.375, 0.375, 0.2931], ["Si", 0.125, 0.625, 0.2931], ["Si", 0.375, 0.875, 0.2931], ["Si", 0.625, 0.125, 0.2931], ["Si", 0.875, 0.375, 0.2931], ["Si", 0.625, 0.625, 0.2931], ["Si", 0.875, 0.875, 0.2931], ["Si", 0.0, 0.0, 0.2512], ["Si", 0.25, 0.25, 0.2512], ["Si", 0.0, 0.5, 0.2512], ["Si", 0.25, 0.75, 0.2512], ["Si", 0.5, 0.0, 0.2512], ["Si", 0.75, 0.25, 0.2512], ["Si", 0.5, 0.5, 0.2512], ["Si", 0.75, 0.75, 0.2512], ["Si", 0.125, 0.375, 0.2093], ["Si", 0.375, 0.125, 0.2093], ["Si", 0.125, 0.875, 0.2093], ["Si", 0.375, 0.625, 0.2093], ["Si", 0.625, 0.375, 0.2093], ["Si", 0.875, 0.125, 0.2093], ["Si", 0.625, 0.875, 0.2093], ["Si", 0.875, 0.625, 0.2093], ["Si", 0.0, 0.25, 0.1675], ["Si", 0.25, 0.0, 0.1675], ["Si", 0.0, 0.75, 0.1675], ["Si", 0.25, 0.5, 0.1675], ["Si", 0.5, 0.25, 0.1675], ["Si", 0.75, 0.0, 0.1675], ["Si", 0.5, 0.75, 0.1675], ["Si", 0.75, 0.5, 0.1675], ["Si", 0.125, 0.125, 0.1256], ["Si", 0.375, 0.375, 0.1256], ["Si", 0.125, 0.625, 0.1256], ["Si", 0.375, 0.875, 0.1256], ["Si", 0.625, 0.125, 0.1256], ["Si", 0.875, 0.375, 0.1256], ["Si", 0.625, 0.625, 0.1256], ["Si", 0.875, 0.875, 0.1256], ["Si", 0.0015, 0.9966, 0.0832], ["Si", 0.2547, 0.2475, 0.0822], ["Si", 0.0024, 0.4981, 0.0815], ["Si", 0.245, 0.7527, 0.0824], ["Si", 0.4976, 0.0031, 0.0825], ["Si", 0.7527, 0.2476, 0.0822], ["Si", 0.5034, 0.5004, 0.0835], ["Si", 0.7489, 0.7508, 0.0843], ["Si", 0.131, 0.373, 0.0392], ["Si", 0.3777, 0.1238, 0.0369], ["Si", 0.1386, 0.8928, 0.0386], ["Si", 0.3696, 0.6193, 0.0426], ["Si", 0.6401, 0.3845, 0.0402], ["Si", 0.8691, 0.1124, 0.0398], ["Si", 0.6206, 0.8725, 0.0427], ["Si", 0.8832, 0.6378, 0.0414], ["Si", 0.015, 0.2265, 0.0034], ["Si", 0.2374, 0.0431, 0.9831], ["Si", 0.9937, 0.78, 0.0016], ["Si", 0.2831, 0.4722, 0.9963], ["Si", 0.5039, 0.2684, 0.0012], ["Si", 0.7637, 0.9586, 0.9966], ["Si", 0.4993, 0.7394, 0.0028], ["Si", 0.7431, 0.5821, 0.9896], ["O", 0.2959, 0.159, 0.6156], ["O", 0.8501, 0.9478, 0.8078], ["N", 0.3673, 0.6601, 0.5379], ["O", 0.6082, 0.6407, 0.9893], ["O", 0.1278, 0.1219, 0.4353], ["Sc", 0.8995, 0.2765, 0.7356], ["O", 0.7832, 0.5687, 0.8414], ["O", 0.9346, 0.2957, 0.9664], ["O", 0.3612, 0.4506, 0.757], ["O", 0.0077, 0.4708, 0.8896], ["O", 0.7351, 0.7383, 0.7789], ["In", 0.7598, 0.5908, 0.5858], ["In", 0.4162, 0.2667, 0.4879], ["O", 0.1159, 0.4134, 0.6248], ["O", 0.0528, 0.9143, 0.6424], ["In", 0.097, 0.0847, 0.513], ["O", 0.6294, 0.483, 0.7286], ["In", 0.5409, 0.8801, 0.9145], ["O", 0.1809, 0.2926, 0.9005], ["Sc", 0.1585, 0.605, 0.5031], ["N", 0.5829, 0.2431, 0.9542], ["O", 0.37, 0.1724, 0.8648], ["O", 0.8944, 0.0891, 0.8955], ["O", 0.591, 0.0283, 0.8733], ["O", 0.9612, 0.2053, 0.534], ["In", 0.4162, 0.2737, 0.9181], ["Sc", 0.1969, 0.2232, 0.8388], ["In", 0.6357, 0.8855, 0.5795], ["Sc", 0.0477, 0.5707, 0.5882], ["Sc", 0.9609, 0.0593, 0.8414], ["O", 0.245, 0.9405, 0.5391], ["O", 0.6745, 0.466, 0.5422], ["In", 0.1145, 0.7445, 0.8263], ["In", 0.1829, 0.506, 0.777], ["O", 0.3686, 0.8528, 0.8765], ["O", 0.3835, 0.8865, 0.4357], ["O", 0.8285, 0.3996, 0.7783], ["O", 0.2482, 0.0829, 0.7023], ["O", 0.2482, 0.5317, 0.951], ["O", 0.6593, 0.7392, 0.6426], ["Sc", 0.6964, 0.0688, 0.6722], ["In", 0.1365, 0.7606, 0.6774], ["O", 0.4786, 0.4367, 0.8826], ["O", 0.903, 0.4568, 0.5739], ["O", 0.0365, 0.7055, 0.5376], ["O", 0.7702, 0.9239, 0.7097], ["O", 0.2905, 0.6835, 0.7931], ["O", 0.238, 0.7369, 0.4648], ["Sc", 0.703, 0.558, 0.7806], ["O", 0.6241, 0.629, 0.4362], ["In", 0.4946, 0.5214, 0.5249], ["O", 0.182, 0.5923, 0.7143], ["In", 0.6191, 0.8763, 0.7465], ["In", 0.8223, 0.3376, 0.5267], ["Sc", 0.3688, 0.6354, 0.7282], ["N", 0.5141, 0.1952, 0.539], ["N", 0.468, 0.9241, 0.7869], ["In", 0.2535, 0.7423, 0.939], ["O", 0.5153, 0.9325, 0.5285], ["O", 0.9657, 0.779, 0.7059], ["In", 0.3725, 0.824, 0.5072], ["O", 0.5788, 0.1754, 0.6395], ["Sc", 0.418, 0.113, 0.6604], ["In", 0.9821, 0.2674, 0.9042], ["In", 0.0776, 0.0833, 0.6709], ["O", 0.0532, 0.5402, 0.4589], ["O", 0.1129, 0.3474, 0.7406], ["Sc", 0.4403, 0.4214, 0.8181], ["In", 0.641, 0.5549, 0.8865], ["In", 0.1263, 0.8436, 0.5814], ["N", 0.7817, 0.567, 0.938], ["O", 0.8775, 0.8651, 0.9845], ["O", 0.9092, 0.6643, 0.6244], ["O", 0.2719, 0.3058, 0.4515], ["O", 0.6903, 0.9806, 0.9527], ["In", 0.7471, 0.363, 0.9575], ["In", 0.9337, 0.9208, 0.7486], ["Sc", 0.1955, 0.4762, 0.8908], ["In", 0.575, 0.3121, 0.591], ["O", 0.7403, 0.2329, 0.4737], ["O", 0.2531, 0.4114, 0.8325], ["In", 0.3809, 0.0658, 0.5636], ["O", 0.9135, 0.3916, 0.6876], ["O", 0.115, 0.1365, 0.9806], ["In", 0.4725, 0.8183, 0.6647], ["In", 0.8664, 0.3462, 0.6272], ["O", 0.7829, 0.3109, 0.8955], ["In", 0.5886, 0.2998, 0.7347], ["O", 0.7387, 0.2007, 0.7164], ["O", 0.164, 0.4836, 0.5482], ["O", 0.198, 0.9298, 0.9487], ["O", 0.3037, 0.8167, 0.7069], ["In", 0.6104, 0.574, 0.6734], ["Sc", 0.9184, 0.4402, 0.83], ["In", 0.2822, 0.2545, 0.7375], ["Sc", 0.8807, 0.838, 0.5152], ["O", 0.7637, 0.9873, 0.535], ["In", 0.2808, 0.9532, 0.7559], ["O", 0.5156, 0.0897, 0.4523], ["O", 0.7976, 0.7872, 0.4629], ["O", 0.5391, 0.576, 0.8131], ["O", 0.1684, 0.6667, 0.885], ["In", 0.3404, 0.5975, 0.6004], ["O", 0.7511, 0.7525, 0.5538], ["O", 0.0337, 0.5717, 0.8074], ["O", 0.3356, 0.1089, 0.947], ["O", 0.4217, 0.6192, 0.6622], ["N", 0.4914, 0.4372, 0.4679], ["O", 0.109, 0.8876, 0.7821], ["O", 0.2873, 0.1394, 0.7881], ["O", 0.9943, 0.9665, 0.4704], ["In", 0.275, 0.0114, 0.8949], ["In", 0.4499, 0.7588, 0.8251], ["Sc", 0.9608, 0.6415, 0.9098], ["O", 0.7595, 0.2455, 0.5823], ["O", 0.9825, 0.1029, 0.7287], ["O", 0.5342, 0.9871, 0.6938], ["O", 0.5347, 0.2711, 0.7966], ["N", 0.4165, 0.425, 0.5819], ["O", 0.6917, 0.4573, 0.6306], ["O", 0.9456, 0.1697, 0.6355], ["In", 0.7079, 0.1306, 0.9098], ["O", 0.248, 0.1935, 0.5304], ["In", 0.8754, 0.0848, 0.5803], ["O", 0.4352, 0.254, 0.7018], ["Sc", 0.7842, 0.7856, 0.8355], ["O", 0.5344, 0.7194, 0.7222], ["Sc", 0.8505, 0.8124, 0.6557], ["In", 0.0929, 0.4521, 0.6847], ["O", 0.1354, 0.0502, 0.8555], ["O", 0.9973, 0.9559, 0.5541], ["In", 0.2427, 0.3261, 0.5794], ["O", 0.3892, 0.3657, 0.9826], ["O", 0.62, 0.7523, 0.871], ["O", 0.7693, 0.9649, 0.6235], ["O", 0.9449, 0.7666, 0.8644], ["In", 0.486, 0.093, 0.8202], ["O", 0.8804, 0.3826, 0.438], ["N", 0.4329, 0.7911, 0.9591], ["O", 0.0507, 0.7101, 0.9603], ["N", 0.1811, 0.6929, 0.6183], ["O", 0.0021, 0.2532, 0.8338], ["In", 0.6328, 0.0835, 0.5035], ["O", 0.4645, 0.9347, 0.613]]}, "definitions": "The barrier for holes is the channel's valence edge less the insulator's, and that for electrons is the insulator's conduction edge less the channel's. By our own rule, the glass's valence edge passes over one filled level for every 20 anions, which in oxides usually puts it 0.2 to 0.7 eV under the highest, and with nitrogen can put it further. Its conduction edge passes over up to as many empty levels that are spread over fewer than ten atoms.", "notes_on_the_results": {"why_null": "Most of this design's stacks have no gap, so charge can cross their interfaces and pin the line-up. The mean barriers are left null, as are those of each stack with no gap."}, "run_times": ["r²SCAN and HSE06 on the channel's crystal in our DFT code (8 atoms): 26 s on 16 vCPUs (Intel Xeon).", "melt, quench and vibrations of the glass with PET-MAD, 6 runs (114 atoms): 2,376 to 3,893 s each on 4 vCPUs (AMD EPYC).", "r²SCAN relaxation of the glass in our DFT code, 6 runs (114 atoms): 214 to 729 s each on 16 vCPUs (AMD EPYC, Intel Xeon).", "levels of the glass in our DFT code, once with HSE06 and twice with dielectric-dependent PBE0, 6 runs (114 atoms): 359 to 646 s each on 16 vCPUs (AMD EPYC).", "melt and quench of the insulator on the channel with PET-MAD, 10 runs (232 atoms): 570 to 1,318 s each on 16 vCPUs (AMD EPYC, Intel Xeon).", "r²SCAN relaxation of the stack in our DFT code, 10 runs (232 atoms): 145 to 749 s each on 16 vCPUs (AMD EPYC, Intel Xeon)."]}